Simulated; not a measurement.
{"series": "A free film of a compound in the phase monoclinic (P2₁/c) with (-111) faces, 8 layers of cations thick, at its crystal's own lattice, with 4 × (O replaced by 2 F) on each face of the cell", "what_changes": "the compound", "about": "These values are gathered from the members' own records, and the series may have further members that aren't given here. A pair of members is compared in the methods that have both. The methods disagree on it if two put it in opposite orders, each by more than any stated margin, and it's otherwise too close to tell if one is within that margin. Signs are counted likewise. A percentage is null where the mean size is within the margin. Agreement between methods doesn't show that they're right.", "quantities": [{"quantity": "the mean surface energy of its two faces, against free HF and H2O at 0 K, in J/m²", "methods_and_checks": ["Single points, in VASP unless another code is named, on r²SCAN+rVV10 structures that the learned potential PET-MAD searched, at 0 K with static nuclei. One-shot HSE06 is HSE06's energy and levels on r²SCAN+rVV10's orbitals, without self-consistency. It hasn't been checked against measurements. A search with twice the effort, from another seed, found a lower form, by over 0.02 J/m², in 3 of 34 films with an ending or moved ions that keep their phase. The largest gain was 0.09 J/m², or 8% of their mean surface energy. The records give the forms so found, but a film with no such start may have missed as much."], "members": [{"member": "HfO2", "note": "It lies on another cut of the crystal than the one that breaks the fewest bonds, on which it ended higher or left its phase. Its cut leaves part of a rumpled layer on each face, so each of its layers here joins parts of two. Like films may lie on either cut, and a difference between them can be mainly due to that. The bare film that its change counts from lies on another cut of the crystal, so that change includes rearranging the film from one cut to the other. Its cut leaves two unlike faces.", "r²SCAN+rVV10": -1.057, "r²SCAN": -1.219, "PBEsol": -0.988, "LDA": -1.115, "one-shot HSE06": -1.046}, {"member": "ZrO2", "r²SCAN+rVV10": -1.172, "r²SCAN": -1.278, "PBEsol": -1.025, "LDA": -1.266, "one-shot HSE06": -1.039}, {"member": "Hf0.5Zr0.5O2", "r²SCAN+rVV10": -1.113, "r²SCAN": -1.223, "PBEsol": -0.969, "LDA": -1.217, "one-shot HSE06": -0.979}], "agreement": {"margin": 0.02, "all methods": {"on_each_member's_sign": {"agree": 3, "disagree": 0}, "on_each_pair's_order": {"agree": 1, "disagree": 1, "too_close_to_tell": 1}}, "r²SCAN against r²SCAN+rVV10": {"on_each_member's_sign": {"agree": 3, "disagree": 0}, "on_each_pair's_order": {"agree": 2, "disagree": 0, "too_close_to_tell": 1}, "mean_difference": -0.126, "mean_absolute_difference_as_percent_of_the_mean_size": 11.3, "mean_absolute_difference_in_changes_between_members_as_percent_of_their_mean_size": 48.7}, "PBEsol against r²SCAN+rVV10": {"on_each_member's_sign": {"agree": 3, "disagree": 0}, "on_each_pair's_order": {"agree": 2, "disagree": 0, "too_close_to_tell": 1}, "mean_difference": 0.12, "mean_absolute_difference_as_percent_of_the_mean_size": 10.8, "mean_absolute_difference_in_changes_between_members_as_percent_of_their_mean_size": 67.8}, "LDA against r²SCAN+rVV10": {"on_each_member's_sign": {"agree": 3, "disagree": 0}, "on_each_pair's_order": {"agree": 3, "disagree": 0}, "mean_difference": -0.0853, "mean_absolute_difference_as_percent_of_the_mean_size": 7.7, "mean_absolute_difference_in_changes_between_members_as_percent_of_their_mean_size": 40.0}, "one-shot HSE06 against r²SCAN+rVV10": {"on_each_member's_sign": {"agree": 3, "disagree": 0}, "on_each_pair's_order": {"agree": 1, "disagree": 1, "too_close_to_tell": 1}, "mean_difference": 0.0927, "mean_absolute_difference_as_percent_of_the_mean_size": 8.3, "mean_absolute_difference_in_changes_between_members_as_percent_of_their_mean_size": 107.0}}}, {"quantity": "the film's energy over the compound's usual crystal, against free HF and H2O at 0 K, in meV per cation", "methods_and_checks": ["Single points, in VASP unless another code is named, on r²SCAN+rVV10 structures that the learned potential PET-MAD searched, at 0 K with static nuclei. One-shot HSE06 is HSE06's energy and levels on r²SCAN+rVV10's orbitals, without self-consistency. It hasn't been checked against measurements. A search with twice the effort, from another seed, found a lower form, by over 0.02 J/m², in 3 of 34 films with an ending or moved ions that keep their phase. The largest gain was 0.09 J/m², or 8% of their mean surface energy. The records give the forms so found, but a film with no such start may have missed as much."], "members": [{"member": "HfO2", "note": "It lies on another cut of the crystal than the one that breaks the fewest bonds, on which it ended higher or left its phase. Its cut leaves part of a rumpled layer on each face, so each of its layers here joins parts of two. Like films may lie on either cut, and a difference between them can be mainly due to that. The bare film that its change counts from lies on another cut of the crystal, so that change includes rearranging the film from one cut to the other. Its cut leaves two unlike faces.", "r²SCAN+rVV10": -179.6, "r²SCAN": -207.1, "PBEsol": -167.9, "LDA": -189.5, "one-shot HSE06": -177.7}, {"member": "ZrO2", "r²SCAN+rVV10": -202.9, "r²SCAN": -221.2, "PBEsol": -177.5, "LDA": -219.2, "one-shot HSE06": -179.9}, {"member": "Hf0.5Zr0.5O2", "r²SCAN+rVV10": -190.8, "r²SCAN": -209.8, "PBEsol": -166.2, "LDA": -208.7, "one-shot HSE06": -167.9}], "agreement": {"margin": 3.0, "all methods": {"on_each_member's_sign": {"agree": 3, "disagree": 0}, "on_each_pair's_order": {"agree": 1, "disagree": 1, "too_close_to_tell": 1}}, "r²SCAN against r²SCAN+rVV10": {"on_each_member's_sign": {"agree": 3, "disagree": 0}, "on_each_pair's_order": {"agree": 2, "disagree": 0, "too_close_to_tell": 1}, "mean_difference": -21.6, "mean_absolute_difference_as_percent_of_the_mean_size": 11.3, "mean_absolute_difference_in_changes_between_members_as_percent_of_their_mean_size": 39.5}, "PBEsol against r²SCAN+rVV10": {"on_each_member's_sign": {"agree": 3, "disagree": 0}, "on_each_pair's_order": {"agree": 2, "disagree": 0, "too_close_to_tell": 1}, "mean_difference": 20.6, "mean_absolute_difference_as_percent_of_the_mean_size": 10.8, "mean_absolute_difference_in_changes_between_members_as_percent_of_their_mean_size": 58.8}, "LDA against r²SCAN+rVV10": {"on_each_member's_sign": {"agree": 3, "disagree": 0}, "on_each_pair's_order": {"agree": 3, "disagree": 0}, "mean_difference": -14.7, "mean_absolute_difference_as_percent_of_the_mean_size": 7.7, "mean_absolute_difference_in_changes_between_members_as_percent_of_their_mean_size": 34.3}, "one-shot HSE06 against r²SCAN+rVV10": {"on_each_member's_sign": {"agree": 3, "disagree": 0}, "on_each_pair's_order": {"agree": 1, "disagree": 1, "too_close_to_tell": 1}, "mean_difference": 15.9, "mean_absolute_difference_as_percent_of_the_mean_size": 8.3, "mean_absolute_difference_in_changes_between_members_as_percent_of_their_mean_size": 90.6}}}, {"quantity": "the film's gap, in eV", "methods_and_checks": ["Single points, in VASP unless another code is named, on r²SCAN+rVV10 structures that the learned potential PET-MAD searched, at 0 K with static nuclei. One-shot HSE06 is HSE06's energy and levels on r²SCAN+rVV10's orbitals, without self-consistency. The crystals' ionisation energies in HSE06, one-shot or self-consistent, against 9 from photoemission on oxides and GaN: 7% off on average (our mark is 10%), and 3 are too large in size; the changes between them are 71% off (mark 50%), and 24 of 27 go the right way. This missed our marks. A search with twice the effort, from another seed, found a lower form, by over 0.02 J/m², in 3 of 34 films with an ending or moved ions that keep their phase. The largest gain was 0.09 J/m², or 8% of their mean surface energy. The records give the forms so found, but a film with no such start may have missed as much. One-shot gaps are wider than self-consistent ones by 10% in TiO2, 32% in CeO2, and within 5% of them in our other compounds that had both."], "members": [{"member": "HfO2", "note": "It lies on another cut of the crystal than the one that breaks the fewest bonds, on which it ended higher or left its phase. Its cut leaves part of a rumpled layer on each face, so each of its layers here joins parts of two. Like films may lie on either cut, and a difference between them can be mainly due to that. The bare film that its change counts from lies on another cut of the crystal, so that change includes rearranging the film from one cut to the other. Its cut leaves two unlike faces.", "r²SCAN+rVV10": 4.61, "one-shot HSE06": 5.81}, {"member": "ZrO2", "r²SCAN+rVV10": 4.18, "one-shot HSE06": 5.35}, {"member": "Hf0.5Zr0.5O2", "r²SCAN+rVV10": 4.31, "one-shot HSE06": 5.49}], "agreement": {"margin": 0.05, "one-shot HSE06 against r²SCAN+rVV10": {"on_each_member's_sign": {"agree": 3, "disagree": 0}, "on_each_pair's_order": {"agree": 3, "disagree": 0}, "mean_difference": 1.18, "mean_absolute_difference_as_percent_of_the_mean_size": 27.1, "mean_absolute_difference_in_changes_between_members_as_percent_of_their_mean_size": 7.0}}}, {"quantity": "the crystal's ionisation energy through the film's faces, as their mean, in eV", "methods_and_checks": ["Single points, in VASP unless another code is named, on r²SCAN+rVV10 structures that the learned potential PET-MAD searched, at 0 K with static nuclei. One-shot HSE06 is HSE06's energy and levels on r²SCAN+rVV10's orbitals, without self-consistency. The crystals' ionisation energies in HSE06, one-shot or self-consistent, against 9 from photoemission on oxides and GaN: 7% off on average (our mark is 10%), and 3 are too large in size; the changes between them are 71% off (mark 50%), and 24 of 27 go the right way. This missed our marks. A search with twice the effort, from another seed, found a lower form, by over 0.02 J/m², in 3 of 34 films with an ending or moved ions that keep their phase. The largest gain was 0.09 J/m², or 8% of their mean surface energy. The records give the forms so found, but a film with no such start may have missed as much. One-shot gaps are wider than self-consistent ones by 10% in TiO2, 32% in CeO2, and within 5% of them in our other compounds that had both."], "members": [{"member": "HfO2", "note": "It lies on another cut of the crystal than the one that breaks the fewest bonds, on which it ended higher or left its phase. Its cut leaves part of a rumpled layer on each face, so each of its layers here joins parts of two. Like films may lie on either cut, and a difference between them can be mainly due to that. The bare film that its change counts from lies on another cut of the crystal, so that change includes rearranging the film from one cut to the other. Its cut leaves two unlike faces.", "r²SCAN+rVV10": 10.02, "one-shot HSE06": 10.75}, {"member": "ZrO2", "r²SCAN+rVV10": 9.53, "one-shot HSE06": 10.26}, {"member": "Hf0.5Zr0.5O2", "r²SCAN+rVV10": 9.59, "one-shot HSE06": 10.32}], "agreement": {"margin": 0.05, "one-shot HSE06 against r²SCAN+rVV10": {"on_each_member's_sign": {"agree": 3, "disagree": 0}, "on_each_pair's_order": {"agree": 3, "disagree": 0}, "mean_difference": 0.73, "mean_absolute_difference_as_percent_of_the_mean_size": 7.5, "mean_absolute_difference_in_changes_between_members_as_percent_of_their_mean_size": 0.0}}}, {"quantity": "the energy of the change from the bare film, against free HF and H2O at 0 K, in eV for each (O replaced by 2 F)", "methods_and_checks": ["Single points, in VASP unless another code is named, on r²SCAN+rVV10 structures that the learned potential PET-MAD searched, at 0 K with static nuclei. One-shot HSE06 is HSE06's energy and levels on r²SCAN+rVV10's orbitals, without self-consistency. It hasn't been checked against measurements. A search with twice the effort, from another seed, found a lower form, by over 0.02 J/m², in 3 of 34 films with an ending or moved ions that keep their phase. The largest gain was 0.09 J/m², or 8% of their mean surface energy. The records give the forms so found, but a film with no such start may have missed as much."], "members": [{"member": "HfO2", "note": "It lies on another cut of the crystal than the one that breaks the fewest bonds, on which it ended higher or left its phase. Its cut leaves part of a rumpled layer on each face, so each of its layers here joins parts of two. Like films may lie on either cut, and a difference between them can be mainly due to that. The bare film that its change counts from lies on another cut of the crystal, so that change includes rearranging the film from one cut to the other. Its cut leaves two unlike faces.", "r²SCAN+rVV10": -1.741, "r²SCAN": -1.685, "PBEsol": -1.471, "LDA": -1.706, "one-shot HSE06": -1.478}, {"member": "ZrO2", "r²SCAN+rVV10": -1.755, "r²SCAN": -1.673, "PBEsol": -1.458, "LDA": -1.772, "one-shot HSE06": -1.441}, {"member": "Hf0.5Zr0.5O2", "r²SCAN+rVV10": -1.743, "r²SCAN": -1.659, "PBEsol": -1.437, "LDA": -1.754, "one-shot HSE06": -1.413}], "agreement": {"margin": 0.03, "all methods": {"on_each_member's_sign": {"agree": 3, "disagree": 0}, "on_each_pair's_order": {"agree": 0, "disagree": 2, "too_close_to_tell": 1}}, "r²SCAN against r²SCAN+rVV10": {"on_each_member's_sign": {"agree": 3, "disagree": 0}, "on_each_pair's_order": {"agree": 0, "disagree": 0, "too_close_to_tell": 3}, "mean_difference": 0.074, "mean_absolute_difference_as_percent_of_the_mean_size": 4.2, "mean_absolute_difference_in_changes_between_members_as_percent_of_their_mean_size": null}, "PBEsol against r²SCAN+rVV10": {"on_each_member's_sign": {"agree": 3, "disagree": 0}, "on_each_pair's_order": {"agree": 0, "disagree": 0, "too_close_to_tell": 3}, "mean_difference": 0.291, "mean_absolute_difference_as_percent_of_the_mean_size": 16.7, "mean_absolute_difference_in_changes_between_members_as_percent_of_their_mean_size": null}, "LDA against r²SCAN+rVV10": {"on_each_member's_sign": {"agree": 3, "disagree": 0}, "on_each_pair's_order": {"agree": 0, "disagree": 0, "too_close_to_tell": 3}, "mean_difference": 0.00233, "mean_absolute_difference_as_percent_of_the_mean_size": 1.2, "mean_absolute_difference_in_changes_between_members_as_percent_of_their_mean_size": null}, "one-shot HSE06 against r²SCAN+rVV10": {"on_each_member's_sign": {"agree": 3, "disagree": 0}, "on_each_pair's_order": {"agree": 0, "disagree": 0, "too_close_to_tell": 3}, "mean_difference": 0.302, "mean_absolute_difference_as_percent_of_the_mean_size": 17.3, "mean_absolute_difference_in_changes_between_members_as_percent_of_their_mean_size": null}}}, {"quantity": "the mean surface stress, in N/m", "methods_and_checks": ["Single points, in VASP unless another code is named, on r²SCAN+rVV10 structures that the learned potential PET-MAD searched, at 0 K with static nuclei. One-shot HSE06 is HSE06's energy and levels on r²SCAN+rVV10's orbitals, without self-consistency. It hasn't been checked against measurements. A search with twice the effort, from another seed, found a lower form, by over 0.02 J/m², in 3 of 34 films with an ending or moved ions that keep their phase. The largest gain was 0.09 J/m², or 8% of their mean surface energy. The records give the forms so found, but a film with no such start may have missed as much."], "members": [{"member": "HfO2", "note": "It lies on another cut of the crystal than the one that breaks the fewest bonds, on which it ended higher or left its phase. Its cut leaves part of a rumpled layer on each face, so each of its layers here joins parts of two. Like films may lie on either cut, and a difference between them can be mainly due to that. The bare film that its change counts from lies on another cut of the crystal, so that change includes rearranging the film from one cut to the other. Its cut leaves two unlike faces.", "r²SCAN+rVV10": 0.08}, {"member": "ZrO2", "r²SCAN+rVV10": -0.95}, {"member": "Hf0.5Zr0.5O2", "r²SCAN+rVV10": -1.0}]}]}